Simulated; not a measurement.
{"formula": "YCu3Rh4O12", "space_group": "Im-3", "property": "effective masses", "method": {"name": "r²SCAN without spin–orbit coupling or phonons, as the bare bands' conductivity masses, averaged over each edge's carriers at 300 K", "program": "The DFT code and BoltzTraP2 26.3.1", "known_error": "Our tests don't cover masses that fail their checks, or that are from a gap under 0.1 eV."}, "notes": ["Carrier masses, by BoltzTraP2 on the DFT code's bands in r²SCAN without spin–orbit coupling, whose gap is 0.06 eV. They are averaged over the carriers in all of a band edge's valleys at 300 K, with one relaxation time. The figures in these notes are only a guide, and aren't given as values.", "The remaining notes are on the crystal's structure and ground state.", "r²SCAN binds monovalent Cu in oxides too weakly against divalent Cu and the metal, by about 0.1 eV for each Cu atom in our test against measurement. So it makes Cu₂O unstable against CuO and Cu, though the real one is stable.", "r²SCAN puts Cu's and Ag's filled d levels too high, so such a compound's gap is typically 0.8 to 1.5 eV too narrow, and can close."], "caution": "Some of these results are doubtful; see the notes after them.", "structure": {"cell": {"a": 7.404}, "sites": [["Y", "2a", 0, 0, 0], ["Cu", "6b", 0, 0.5, 0.5], ["Rh", "8c", 0.25, 0.25, 0.25], ["O", "24g", 0, 0.1631, 0.3049]], "relaxed_in": "r²SCAN", "starting_structure": "a calculated one from the Alexandria database"}, "values": {"electron_mass_mₑ": null, "hole_mass_mₑ": null}, "ground_state": {"method": "r²SCAN", "program": "dft", "energy_above_hull_meV_per_atom": 26, "magnetic_order": "none"}, "notes_on_the_results": {"notes": ["Electrons, whose edge lies at H: 2.67 mₑ in all directions. Their density-of-states mass, with all bands and valleys, is 5.51 mₑ. Three bands meet at the edge, to within 5 meV.", "Holes, whose edge lies at Γ: 2.70 mₑ in all directions. Their density-of-states mass, with all bands and valleys, is 2.72 mₑ. At the edge's own wavevector, the next band lies 0.26 eV lower. Among the states within 0.1 eV of the edge, that vertical distance falls to zero.", "With a gap under 0.1 eV the masses are unsure, since a slight error in the levels could close it, or change a light mass greatly."]}, "run_times": {"this_property": ["r²SCAN single point with band energies (20 atoms, 6×6×6 k-mesh, bands at 23 k-points): 25 s on 4 vCPUs (Intel Xeon).", "r²SCAN single point with band energies, 4 runs (20 atoms, 6×6×6 k-mesh): from 8 s (bands at 126 k-points) to 31 s (bands at 320 k-points) on 16 vCPUs, summing to 73 s.", "BoltzTraP2, band interpolation and Boltzmann transport (20 atoms, 7 bands, 245 irreducible k-points): 5 s on 4 vCPUs (AMD EPYC).", "Together these used 21 vCPU-minutes."]}}